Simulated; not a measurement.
{"material": "amorphous Si₅₈Ca₃₄Al₈ oxynitride with 32% N", "family": "silicate glasses and oxynitrides", "design": {"base": "Si", "second": "Al", "second_percent": 8, "third": "Ca", "third_percent": 34, "fourth": null, "fourth_percent": 0, "nitrogen": 32}, "nominal_atomic_percent": {"Al": 3.34, "Ca": 14.19, "N": 18.65, "O": 39.63, "Si": 24.2}, "method": "The learned potential PET-MAD-S 1.6 cooled 6 melts of about 100 atoms (starting temperature 3500 to 4300 K) at 77 to 95 K/ps, with its pressure corrected to DFT's, to 45% of their starting temperature, and then to 300 K in a few ps. r²SCAN+rVV10 then relaxed each glass's atoms and volume at 0 K. Springs kept the hot anions from pairing. So fast a quench leaves more disorder than a real glass has, and the composition may really crystallise or unmix. VASP then calculated the cells in r²SCAN+rVV10 at one k-point, without spin. A cell counts as relaxed if no force is over 0.15 eV/Å. A learned potential proposes how the ions follow a strain or a field, and directions in which it slides are pinned. That can leave one cell's modulus a fifth too high. The moduli are Voigt's averages, an upper bound. Neighbours are counted within 1.32 times the cation's usual distance to its three nearest anions, and their means are over the cations. The mean bond length averages each kind of bond's median. The formation energy is from the elements' crystals and molecules, whose runs had their own cutoff and k-meshes, with no correction. The electrons' responses are plain r²SCAN's. The spectrum is of independent electrons on a finer mesh, with the empty bands raised by HSE06's shift. Tauc's line is fitted where α is 30,000 to 200,000 per cm, and no gap is given where it ends well below the cells' lowest transitions. The index is at 633 nm, from ε∞ in a finite field, with that spectrum's dispersion.", "check_against_measurements": {"summary": "Against measurements on dense films and bulk glasses of oxides and oxynitrides, this method's mean error, and its root-mean-square error in a change, were: density 1% low and 5% (45 cases); Young's modulus 18% low and 21% (29 cases); index 1% high and 3% (34 cases); dielectric constant κ 3% low and 37% (76 cases); Tauc gap 13% low and 23% (31 cases, and 1 with no value). Over amorphous materials of all sorts, they were 1% high and 2% for 50 bond lengths, and 1% high and 13% for 53 coordination numbers. No formation energy or thermal conductivity was compared.", "properties": {"density": {"bar": "met", "least_change_taken_as_resolved": "12%"}, "Young's modulus": {"bar": "missed, with an error in a change of 21% (23% among films), against a bar of 11% and 64% for predicting no change", "least_change_taken_as_resolved": "26%"}, "refractive index": {"bar": "missed, with an error in a change of 4.1% among films, against a bar of 3.5% and 19% for predicting no change", "least_change_taken_as_resolved": "7%"}, "dielectric constant κ": {"bar": "missed, with an error in a change of 37% (45% among films), against a bar of 15% and 90% for predicting no change", "least_change_taken_as_resolved": "45%"}, "Tauc gap": {"bar": "missed, with an error in a change of 23%, against a bar of 9% and 39% for predicting no change", "least_change_taken_as_resolved": "26%"}, "mean bond length": {"bar": "missed, with an error in a change of 2.7% among films, against a bar of 2% and 22% for predicting no change", "least_change_taken_as_resolved": "4%"}, "mean coordination number": {"bar": "missed, with an error in a change of 13% (15% among films), against a bar of 10% and 69% for predicting no change", "least_change_taken_as_resolved": "17%"}}}, "density_g_per_cm3": {"mean": 2.913, "standard_error": 0.022, "cells": 6}, "youngs_modulus_gpa": {"mean": 114.903, "standard_error": 4.169, "cells": 6}, "refractive_index": {"mean": 1.765, "standard_error": 0.005, "cells": 4}, "static_dielectric_constant": {"mean": 9.379, "standard_error": 0.191, "cells": 4}, "tauc_gap_ev": {"mean": 5.179, "standard_error": 0.093, "cells": 4}, "mean_coordination": {"mean": 4.765, "standard_error": 0.035, "cells": 6}, "mean_bond_length_angstrom": {"mean": 2.018, "standard_error": 0.005, "cells": 6}, "formation_energy_ev_per_atom": {"mean": -2.529, "standard_error": 0.009, "cells": 6}, "reuss_lower_bound_on_youngs_modulus_gpa": 106.436, "neighbours": {"Al": {"N": {"number": 1.4, "median_distance_angstrom": 1.878}, "O": {"number": 2.85, "median_distance_angstrom": 1.808}}, "Ca": {"N": {"number": 1.659, "median_distance_angstrom": 2.528}, "O": {"number": 4.541, "median_distance_angstrom": 2.393}}, "N": {"Al": {"number": 0.25, "median_distance_angstrom": 1.878}, "Ca": {"number": 1.259, "median_distance_angstrom": 2.528}, "Si": {"number": 2.17, "median_distance_angstrom": 1.707}}, "O": {"Al": {"number": 0.238, "median_distance_angstrom": 1.808}, "Ca": {"number": 1.615, "median_distance_angstrom": 2.393}, "Si": {"number": 1.427, "median_distance_angstrom": 1.65}}, "Si": {"N": {"number": 1.664, "median_distance_angstrom": 1.707}, "O": {"number": 2.336, "median_distance_angstrom": 1.65}}}, "spectrum": {"note": "Near and below the gap it includes the defect states that so fast a quench leaves.", "photon_energy_ev": [4.2, 4.7, 5.2, 5.7, 6.2, 6.7, 7.2, 7.7, 8.2], "epsilon_2": [0.0, 0.01, 0.048, 0.134, 0.398, 0.69, 1.163, 1.675, 2.174]}, "notes_on_the_results": {"remarks": ["HSE06's highest filled and lowest empty levels at Γ, which may be a defect's, lie 4.50, 4.56, 4.27, 4.44 eV apart in the cells. It puts the six levels on each side of the gap 1.03 eV further apart, on average, than r²SCAN does.", "Tauc's line is fitted to the cells' mean r²SCAN spectrum of independent electrons, raised by that much, where α is 30,000 to 200,000 cm⁻¹. α first reaches 10,000 cm⁻¹ at 5.35 eV and 100,000 cm⁻¹ at 6.65 eV.", "The cells' own indices are 1.768, 1.749, 1.770, 1.772, and those cells' mean density is 2.888 g/cm³."]}, "run_times": ["melt and quench on the learned potential PET-MAD-S 1.6 (with VASP's single points, to correct its pressure), 6 runs (98 to 103 atoms): 6,938 to 8,764 s each on 4 vCPUs (AMD EPYC).", "r²SCAN+rVV10 relaxation in VASP, 6 runs (98 to 103 atoms): 293 to 1,116 s each on 16 vCPUs (AMD EPYC).", "r²SCAN response to a field in VASP, 4 runs (98 to 103 atoms): 899 to 1,632 s each on 16 vCPUs (AMD EPYC, Intel Xeon).", "r²SCAN+rVV10 force constants in VASP, 4 runs (98 to 103 atoms): 409 to 888 s each on 16 vCPUs (AMD EPYC, Intel Xeon).", "r²SCAN+rVV10 elastic constants in VASP, 6 runs (98 to 103 atoms): 681 to 1,642 s each on 16 vCPUs (AMD EPYC, Intel Xeon).", "HSE06 levels in VASP, 4 runs (98 to 103 atoms): 113 to 228 s each on 16 vCPUs (AMD EPYC, Intel Xeon).", "r²SCAN optical spectrum in VASP, 4 runs (98 to 103 atoms): 574 to 938 s each on 16 vCPUs (AMD EPYC, Intel Xeon)."]}